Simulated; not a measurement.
{"property": "capture of carriers at a defect's level", "host": "crystalline InGaZnO₄, with Ga and Zn ordered in rows", "formula": "InGaZnO4", "space_group": "P2/m", "defect": "Mg on a site of Zn next to an interstitial O", "symbol": "Mg_Zn–O_i", "level": "(+2/+1)", "series": ["Capture at the levels of Mg_Zn–O_i in crystalline InGaZnO₄, with Ga and Zn ordered in rows", "Capture at the (+2/+1) level of Mg_Zn in crystalline InGaZnO₄, with Ga and Zn ordered in rows, alone and with a neighbouring defect", "Capture at the (+2/+1) level of O_i in crystalline InGaZnO₄, with Ga and Zn ordered in rows, alone and with a neighbouring defect"], "method": "Every value is calculated by DFT, and not measured, in our plane-wave PAW DFT code. Each is under its method's name: the screened hybrid HSE06; DD-r²SCAN, which is r²SCAN with a share of 1/ε∞ = 0.247 of unscreened exact exchange; the middle-range hybrid HISS; or plain r²SCAN, whose gap is too narrow. The cell has 168 sites, on r²SCAN's lattice, with one mean-value k-point and smooth cutoffs centred on 510 eV (HSE06 and HISS) and 540 eV (DD-r²SCAN and r²SCAN). Each charge's start came from a search of many sites, shapes and spins in r²SCAN and HSE06, on an earlier build. HSE06 relaxed those starts. To find two states that a downhill path joins, one charge's structure is then given the other charge and relaxed. Each method relaxed both states at those spins, and followed each along the line through the minima, with closed shells kept unpolarised. Lower electronic states were searched for at both minima's structures, and not at the other points. The points take a looser SCF tolerance than the default, which moved a test's energy by under 0.2 meV. Where the carrier leaves its orbital on the defect, the difference of the two curves is extended as a straight line. Levels have Kumagai and Oba's correction (Phys. Rev. B 89, 195205), and count from that method's own band edges. The ions beyond the cell are added, as a second vibration that a point charge displaces, to the relaxation energies, Huang–Rhys factors, light, barriers and cross-sections. Cross-sections follow Alkauskas, Yan and Van de Walle (Phys. Rev. B 90, 075202), on each method's anharmonic curves. All take HSE06's electron–phonon coupling with the bands within 26 meV of the edge, uncorrected for the cell's charge, and a point charge's Sommerfeld factor at HSE06's harmonic mean mass. That analysis is by our own code. There is no spin–orbit coupling, dispersion term, vibrational entropy or narrowing of the gap by vibrations.", "lab_check": {"result": "This kind missed most of the marks that were set before it was compared with measurements. Only its levels passed. The figures are HSE06's, mostly for Si, Ge and GaN, and no gate oxide or silicon nitride was checked.", "levels": "Passed in HSE06 and DD-r²SCAN, and missed in the other two. 55 of 57 were found, and missed by 0.13 eV on average (10% of the gap), and by up to 0.67. DD-r²SCAN's missed by 0.13, HISS's by 0.18 and r²SCAN's by 0.28. Differences within a host missed by 0.14 eV, which is 90% of their mean size, though those over 0.2 eV had the right sign in 93% of pairs. The only three in oxides (Ga₂O₃ and ZnO) were all about 0.4 eV too shallow (34 to 71% of their depth). HSE06's gaps of GaN and AlN are 8% too narrow, and the other hybrids' 5 to 16% too wide. Oxides' gaps may be further off.", "relaxation_energies": "Missed. 20 were too large by 0.17 eV on average (53% of the measured mean), as an offset and not a factor, and the other hybrids' were larger still. In GaN about 0.07 eV of that comes from how the measured ones are defined. Changes within a host were good to 28%, and those over 0.1 eV had the right sign in 96% of pairs. Ten phonon energies were 37% too low, largely as they leave out the ions beyond the cell.", "light": "Missed. All 16 energies were too low, by 0.45 eV on average (17%; DD-r²SCAN's missed by 12% and HISS's by 11%) and by up to 1.3 in ZnO, though changes over 0.2 eV within a host all had the right sign. Ten widths in GaN were within 11% on average, but their order was unreliable.", "cross_sections": "Missed badly. 30 of 44 got a value. The 16 that release under three times their relaxation energy were off by a median factor of 10, and by up to 10⁵. The other 14 were off by a median factor of about 6,000, and by up to 10¹⁰ or more, nearly all too low, as were all 7 at attractive centres.", "barriers": "Missed. The cross-sections' own had a value for only 11, which missed by 0.02 eV on average, or as much as their size. Of the 16 classical barriers on the curves, 8 were under 0.1 eV, and the rest were 0.12 to 2.3 eV. So a high barrier or a small cross-section here doesn't show that the real capture is slow."}, "known_error": "A random sample, of 69 levels of 25 defects, was repeated in HSE06 in a cell about twice as large, at one k-point. In gaps over 2 eV the levels moved by 0.3% of the gap on average, the relaxation energies by 1.5% of their mean and the barriers by 5% of theirs. In narrower gaps those were 1.3%, 7% and 27%, the last mostly in a few cases. Cross-sections typically moved under twofold, but at worst by over 10⁵ (in Ge). By the later, fuller set of those repeats, about one in nine distances between the minima, and one in seven Huang–Rhys factors, moved by 10% or more. Searching 26 crossings in all coordinates changed their barriers by about 20% of their mean, and lowered 5 by over 0.1 eV. In a small cell, VASP's HSE06 repeated 172 sums of the two relaxation energies to 0.3% of their mean in the wider gaps, and to 0.5% in the narrower. In one more it ended in another electronic state, and was 55% higher. A barrier that rests on an extended curve is rough. Searching 61 defects again, with three times the random moves, found a lower state at 7 of their 183 stable charges (4%).", "definitions": "Q is the mass-weighted distance along the straight line from the higher charge's minimum (x = 0) to the lower's (x = 1). A charge's relaxation energy is its energy at the other's structure above its own minimum. Its phonon energy is from the cell's curvature along Q about that minimum, and its Huang–Rhys factor counts the phonons in its relaxation. A barrier on the curves is the least classical energy at which the two states meet, with the carrier at its band's edge. Tunnelling or a crossing off the line can make a real activation energy far lower, and a repulsive centre's field adds to it. Marcus's is (released − λ)²/4λ, for the mean relaxation energy λ, where the two are within twofold. A capture is inverted if it releases more than the final charge's relaxation energy. Light's energies are vertical ones, between the level and that band's edge. They're given where they lie in the gap and both charges keep the carrier on the defect, and don't show that it glows. A width is at half height, for a Gaussian. It takes one vibration along the line for all those in the cell, and so is narrower than they would give wherever soft and stiff ones both take part. A cross-section is for direct capture by many phonons alone, into one final structure, and is the coefficient over √(3kT/m), with the density-of-states mass. It leaves out capture through excited or hydrogen-like states, other vibrations, Auger capture and light, so a real one can be far larger. The carrier is taken to be in its band, though many oxides trap holes by themselves. A host's atom between the sites, with an empty site beside it, has sometimes just swung aside by about 1 Å, with its bonds whole. A small v is a vacancy.", "notes_with_values_in_HSE06_unless_they_name_another_method": ["Some of these results are doubtful; see the notes after them."], "band_gap_eV": {"HSE06": 3.02, "DD-r²SCAN": 4.08, "HISS": 4.04, "r²SCAN": 1.79}, "level_above_valence_band_eV": {"HSE06": 0.24, "DD-r²SCAN": 0.63, "HISS": 0.72, "r²SCAN": -0.83}, "distance_between_the_minima_u½Å": {"HSE06": 7.94, "DD-r²SCAN": 7.88, "HISS": 7.98, "r²SCAN": 7.23}, "longest_move_of_an_atom_Å": {"HSE06": 0.75, "DD-r²SCAN": 0.76, "HISS": 0.79, "r²SCAN": 0.68}, "part_of_each_relaxation_energy_from_ions_beyond_the_cell_eV": 0.26, "states": [{"charge": 2, "net_spin_μB": 0, "structure_in_HSE06": "One O lies between the sites, with 2 O at 1.41 to 1.44 Å, 1 In at 2.26 Å and 1 Mg at 2.36 Å. One Mg lies 0.50 Å from a 5-fold site of Zn, with 6 O at 1.91 to 2.36 Å. Those two atoms are 2.36 Å apart. Of the host's other atoms, these have drawn together: In–O from 3.38 to 2.43 Å. Of the host's other atoms, these have drawn apart: In–O from 2.17 to 3.03 Å.", "relaxation_is_a_rough_one_from_an_extended_curve_in": "DD-r²SCAN and r²SCAN", "relaxation_energy_eV": {"HSE06": 1.58, "DD-r²SCAN": 1.94, "HISS": 2.27, "r²SCAN": 0.38}, "phonon_energy_meV": {"HSE06": 44, "DD-r²SCAN": 46, "HISS": 52, "r²SCAN": 33}, "Huang_Rhys_factor": {"HSE06": 33.0, "DD-r²SCAN": 40.0, "HISS": 42.0, "r²SCAN": 7.2}}, {"charge": 1, "net_spin_μB": 1, "structure_in_HSE06": "One Mg lies 0.37 Å from a 5-fold site of Zn, with 6 O at 1.97 to 2.13 Å. One O lies 0.74 Å from a 4-fold site of O, with 1 O at 1.31 Å, 1 Mg at 2.12 Å and 1 In at 2.23 Å. Those two atoms are 2.12 Å apart. Of the host's other atoms, these have drawn apart: In–O from 2.17 to 3.11 Å.", "relaxation_is_a_rough_one_from_an_extended_curve_in": "HSE06, DD-r²SCAN, HISS and r²SCAN", "relaxation_energy_eV": {"HSE06": 4.41, "DD-r²SCAN": 4.68, "HISS": 5.18, "r²SCAN": 3.56}, "phonon_energy_meV": {"HSE06": 24, "DD-r²SCAN": 25, "HISS": 26, "r²SCAN": 21}, "Huang_Rhys_factor": {"HSE06": 180.0, "DD-r²SCAN": 180.0, "HISS": 190.0, "r²SCAN": 160.0}}], "electron_capture": {"reaction": "Mg_Zn–O_i(+2) + e⁻ → Mg_Zn–O_i(+1)", "centre": "attractive", "energy_released_eV": {"HSE06": 2.78, "DD-r²SCAN": 3.45, "HISS": 3.32, "r²SCAN": 2.62}, "barrier_rests_on_an_extended_curve_in": "DD-r²SCAN and r²SCAN", "barrier_on_the_curves_eV": {"r²SCAN": 0.06}, "no_cross_section": "No usable electron–phonon coupling was obtained."}, "hole_capture": {"reaction": "Mg_Zn–O_i(+1) + h⁺ → Mg_Zn–O_i(+2)", "centre": "repulsive", "energy_released_eV": {"HSE06": 0.24, "DD-r²SCAN": 0.63, "HISS": 0.72, "r²SCAN": -0.83}, "no_cross_section": "No usable electron–phonon coupling was obtained."}, "agreement_between_methods": {"the_level_lies": {"in the gap's lower half": "HSE06, DD-r²SCAN and HISS", "outside the gap": "r²SCAN"}, "the_lower_barrier_on_the_curves_is": {"the electron's": "HSE06, DD-r²SCAN, HISS and r²SCAN"}, "the_electron's_capture_is": {"not inverted": "HSE06, DD-r²SCAN, HISS and r²SCAN"}, "the_hole's_capture_is": {"not inverted": "HSE06, DD-r²SCAN, HISS and r²SCAN"}, "range_of_λ_among_the_hybrids_as_percent_of_its_mean": 22}, "atoms_in_HSE06": {"orbital_that_takes_the_carrier": "By Löwdin's projections at x = 0.43 and one k-point, which can make like atoms differ, it has 36% on O1 (mostly p), 34% on O3 (mostly p) and 15% on O2 (mostly p), and 1% on the half of the atoms that is furthest from the defect.", "bonds_and_near_distances_that_change_most_Å_from_+2_to_+1": ["O1–O3 1.442 → 2.586", "Ga2–O3 2.974 → 2.137", "In1–O9 2.431 → 3.092", "Ga3–O9 2.781 → 2.263", "O3–Zn1 2.258 → 1.981", "Ga1–O3 2.111 → 1.861"], "columns": "atom | place at x = 0, in Å from the defect's middle | move to x = 1, in Å | moments at x = 0 and 1, in μB | Bader charges likewise", "nearest_atoms": ["Mg1 | 0.15 -0.70 0.94 | -0.03 0.32 0.00 | 0.00 0.01 | 1.74 1.75", "O1 | -0.15 0.70 -0.94 | -0.12 -0.55 -0.14 | 0.00 0.45 | -0.17 -0.43", "O2 | 0.21 -0.65 -1.08 | 0.16 -0.34 0.00 | 0.00 0.44 | -0.69 -0.44", "O3 | 0.22 1.22 0.35 | 0.01 0.37 0.66 | 0.00 0.03 | -0.73 -1.40", "O4 | 1.94 -1.38 1.03 | -0.06 0.10 -0.02 | 0.00 0.02 | -1.42 -1.40", "O5 | -1.62 -1.44 0.85 | 0.04 0.07 0.02 | 0.00 0.00 | -1.42 -1.41", "O6 | 0.23 -0.32 2.87 | 0.01 0.00 0.07 | 0.00 0.00 | -1.41 -1.41", "In1 | 0.13 1.76 -2.91 | 0.01 -0.06 0.28 | 0.00 0.01 | 1.99 1.98", "O7 | -1.52 2.60 -1.51 | 0.02 -0.09 0.04 | 0.00 0.00 | -1.29 -1.30", "Zn1 | -1.60 2.54 0.45 | 0.13 -0.06 0.07 | 0.00 0.00 | 1.36 1.36", "O8 | 1.84 2.58 -1.39 | -0.06 -0.07 0.06 | 0.00 0.00 | -1.32 -1.33", "Ga1 | 1.89 2.50 0.50 | -0.09 0.00 0.13 | 0.00 0.00 | 1.99 1.99", "Ga2 | 0.16 1.51 3.31 | 0.04 0.09 -0.17 | 0.00 0.00 | 1.95 1.99", "O9 | 0.08 1.55 -5.34 | 0.01 -0.02 -0.38 | 0.00 0.00 | -1.34 -1.34", "Ga3 | 0.12 1.53 -8.12 | 0.00 -0.01 0.13 | 0.00 0.00 | 1.97 1.99"]}, "curves_in_HSE06": {"columns": "x | Q in u½Å | the cell's energy in eV above its own minimum, of Mg_Zn–O_i(+2) | of Mg_Zn–O_i(+1). Brackets mark a point that the curve leaves out, as one charge's electrons are changing their state there or before it, and a dash one that wasn't obtained.", "points": ["-0.32 | -2.51 | 2.656 | (5.793)", "-0.25 | -1.99 | 1.444 | (4.583)", "-0.18 | -1.42 | 0.619 | (3.762)", "-0.14 | -1.10 | 0.337 | (3.481)", "0.00 | 0.00 | 0.000 | (3.145)", "0.14 | 1.14 | 0.184 | 2.726", "0.29 | 2.27 | 0.508 | 1.633", "0.43 | 3.40 | 0.795 | 0.978", "0.57 | 4.54 | 1.001 | 0.575", "0.71 | 5.67 | 1.140 | 0.287", "0.86 | 6.81 | (1.233) | 0.081", "1.00 | 7.94 | (1.319) | 0.000", "1.19 | 9.48 | (1.565) | 0.184", "1.34 | 10.65 | (2.005) | 0.639", "1.48 | 11.79 | (2.787) | 1.454", "1.62 | 12.84 | – | 2.671"]}, "host_crystal": {"primitive_cell_Å": ["6.6346 0.0248 0.0275", "-1.6479 2.8543 0.0000", "1.6985 0.9806 8.6074"], "supercell_matrix": [[-2, -3, 1], [0, 3, -1], [-1, -3, -1]], "nearest_image_Å": 13.2, "means_over_directions_in_r²SCAN": {"optical_permittivity": 4.05, "static_permittivity": 11.9, "mean_longitudinal_optical_phonon_meV": 70}, "masses_of_one_band_and_valley_in_HSE06": {"electron": {"density_of_states": 0.25, "harmonic_mean": 0.25}, "hole": {"density_of_states": 2.1, "harmonic_mean": 1.7}}}, "notes_on_the_results": {"notes_with_values_in_HSE06_unless_they_name_another_method": ["This Mg_Zn–O_i(+2) lies 0.05 eV above the lowest that was found at that charge. The level between the two charges' lowest states is at 0.29 eV from the valence band's edge.", "At the other charge's structure Mg_Zn–O_i(+2) has a lower electronic state than the one whose values are given: by 0.76 eV in HSE06 (net spin 0 μB) and 0.96 eV in HISS (net spin 2 μB).", "When the lowest Mg_Zn–O_i(+2) was given an electron, a carrier stayed spread over the cell as it relaxed.", "In HSE06 the relaxation energy of Mg_Zn–O_i(+2) is from a calculated point that the curves leave out, where the carrier has partly spread. The extended curve passes above it, at 1.84 eV, since the spreading lowers that point and the extension can overshoot.", "In HSE06, DD-r²SCAN and HISS an atom moves by over 0.6 Å, so one straight vibration describes the change only roughly.", "In r²SCAN the level lies outside the gap, so one of the two charges would give up its carrier to a band.", "In r²SCAN a curve has a hump between the minima, so the straight line is a poor path, and its barriers, phonon energies and cross-sections may be far off."]}, "run_times": ["HSE06 relaxation and search for lower electronic states in our DFT code, 4 runs (169 atoms): 26 to 43 s each on one H100.", "HSE06 in our DFT code: both charges' relaxations, the points of both curves, and the searches for lower electronic states (169 atoms): 340 s on one H100.", "HSE06 relaxation of the perfect supercell, and band edges in the primitive cell, in our DFT code (168 atoms): 20 s on one H200.", "DD-r²SCAN in our DFT code: both charges' relaxations, the points of both curves, and the searches for lower electronic states (169 atoms): 436 s on one H100.", "DD-r²SCAN relaxation of the perfect supercell, and band edges in the primitive cell, in our DFT code (168 atoms): 27 s on one H200.", "HISS in our DFT code: both charges' relaxations, the points of both curves, and the searches for lower electronic states (169 atoms): 485 s on one H100.", "HISS relaxation of the perfect supercell, and band edges in the primitive cell, in our DFT code (168 atoms): 41 s on one H200.", "r²SCAN in our DFT code: both charges' relaxations, the points of both curves, and the searches for lower electronic states (169 atoms): 1,559 s on 32 vCPUs (Intel Xeon 6975P-C).", "r²SCAN relaxation of the perfect supercell, and band edges in the primitive cell, in our DFT code (168 atoms): 18 s on 32 vCPUs (AMD EPYC)."]}